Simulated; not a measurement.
{"fragment": "CH2N", "formula": "CH2N", "face": "Ru(10-11)", "about": "Part of a network of reactions for the thermal atomic layer deposition of Ru on itself. The slab was cut from the crystal at rev-vdW-DF2's lattice (a = 2.711, c = 4.276 Å), and is 6.5 Å thick, with its lowest 50% of atoms held. In rev-vdW-DF2 its surface energy is 10% above that of the lowest face that was tried, (0001). In rev-vdW-DF2's tests of this slab with Cl, CO and an adatom, a finer k-mesh than the energies' moved an energy of adsorption by up to 0.02 eV (1.0%), a wider cell (where the site was the same) by 0.008 eV (0.4%), and more held layers by 0.09 eV (4.8%), where the percentages are of those energies' mean size.", "method": "Plane-wave PAW DFT. rev-vdW-DF2 made the structures and vibrations, from starts that learned potentials proposed, and r²SCAN+rVV10, optB88-vdW and RPBE are single points on those structures. optB88-vdW is close kin to rev-vdW-DF2, so their agreement shows little, and RPBE has no dispersion, so it binds large fragments too weakly. A star marks what is adsorbed. Each fragment is alone in its cell on a clean face, where a film that grows is crowded and rough. Energies are electronic, with no zero-point energy unless they say so. The slab is Ru56, with its lowest 28 atoms held, in a cell of 0.93 nm² by 22.5 Å, with a dipole correction. Its k-mesh is 2×2 shifted for structures and 3×3 for energies, which are extrapolated from a Gaussian smearing of 0.2 eV. Each energy had a search for lower electronic states. rev-vdW-DF2's also tested for a magnet, and the other methods have spin only where it found one. Free molecules and solids were relaxed in rev-vdW-DF2 too, in cells and meshes of their own, and each method has one cutoff for them and the slab. Atoms count as bonded within 1.22 times the sum of their covalent radii plus 0.1 Å, and hollows of different stacking aren't told apart. Wavenumbers are with the slab held still, so by the reduced mass the stretch of a bond to one of its atoms is too low, by up to about half where that atom is much the lighter.", "search": "The learned potential PET-MAD relaxed 40 starts, which were made by docking it at random sites. It then tried 16 changes to the lowest. Another learned potential relaxed 96 more starts. DFT relaxed 5 of the proposed structures.", "known_errors": ["Against 9 binding energies of H, O and small molecules on Ru, Rh and Ir, derived from measurements, the mean absolute error was 0.33 eV (29% of the mean size) in rev-vdW-DF2, 0.49 (43%) in r²SCAN+rVV10, 0.33 (29%) in optB88-vdW and 0.29 (25%) in RPBE. In rev-vdW-DF2, all of them were too strong. RPBE's error is mostly that of NH₃ and two alkanes, which it binds too weakly or not at all. In rev-vdW-DF2, 7 differences between them of over 0.2 eV (0.61 on average) were 25% off, and 100% had the right sign. So rev-vdW-DF2 missed our pass mark (0.2 eV and 25%, with differences under 50% off and 85% right in sign). Trends between faces are barely tested. No measured case had a halogen, a precursor or a large ligand, or was on Mo or a compound.", "A random 75 early fragments were searched again, about three times as hard and from another seed. In rev-vdW-DF2 that found a state over 0.1 eV lower (3% of a mean formation energy) in 6 of them, by at most 0.8 eV. The larger ones among them had had about 50 to 65 starts on PET-MAD, where later ones have 112."], "formation_energy_eV": {"reaction": "CH4(g) + NH3(g) → CH2N* + 2.5 H2(g)", "rev-vdW-DF2": 0.37, "r²SCAN+rVV10": 0.46, "optB88-vdW": 0.38, "RPBE": 1.21, "range": "0.84 eV, 139% of their mean size (0.09 eV without RPBE)", "signs": "agree"}, "in_rev-vdW-DF2": {"bonded": "C to 1 Ru; N to 3 Ru", "bonds_to_the_slab_Å": {"C1–Ru(s)": [2.24], "N4–Ru(s)": [2.01, 2.01, 2.1]}, "own_bonds_Å": {"C1–H2": 1.09, "C1–H3": 1.09, "C1–N4": 1.36}, "bader_charge_e": -0.6, "bader_charges_e": {"C1": 0.34, "H2": 0.06, "H3": 0.06, "N4": -1.06}, "work_function_eV": {"clean": 5.2, "with_it": 4.83}, "d_band_centre_of_the_bonded_atoms_when_clean_eV": -1.38, "largest_move_of_a_slab_atom_Å": 0.09, "wavenumbers_cm-1": "169 233 361 418 471 638 884 1085 1229 1431 2982 3079", "poses_and_their_eV_above_it_on_the_structures_mesh": [["C to 1 Ru; N to 3 Ru", 0.0], ["C to 1 Ru; N to 3 Ru", 0.02], ["C to 1 Ru; N to 3 Ru", 0.13], ["C to 1 Ru; N to 4 Ru", 0.22], ["C to 2 Ru; N to 2 Ru", 0.23]], "structure_Å": "C1 0.00 0.00 2.00; H2 -0.32 -0.93 2.48; H3 -0.31 0.94 2.48; N4 1.15 -0.01 1.28; Ru(s) -0.33 -0.01 -0.21; Ru(s) 1.96 1.38 0.07; Ru(s) 1.96 -1.40 0.07"}, "run_times": ["a search for a fragment's poses with the learned potential PET-MAD (60 atoms): 71 s on 16 vCPUs (AMD EPYC).", "relaxations with a learned potential, and not DFT (60 atoms): 12 s on one shared H100.", "rev-vdW-DF2 relaxation of a slab, 6 runs (56 to 60 atoms): 27 to 126 s each on 16 vCPUs (AMD EPYC, Intel Xeon).", "rev-vdW-DF2 single point on a slab, with a search for lower electronic states, 3 runs (56 to 60 atoms): 19 to 541 s each on 16 vCPUs (AMD EPYC, Intel Xeon).", "r²SCAN+rVV10 single point on a slab, with a search for lower electronic states, 2 runs (56 to 60 atoms): 131 to 134 s each on 16 vCPUs (AMD EPYC).", "optB88-vdW single point on a slab, with a search for lower electronic states, 2 runs (56 to 60 atoms): 45 to 111 s each on 16 vCPUs (AMD EPYC, Intel Xeon).", "RPBE single point on a slab, with a search for lower electronic states, 2 runs (56 to 60 atoms): 56 to 65 s each on 16 vCPUs (Intel Xeon).", "rev-vdW-DF2 force constants of an adsorbate by finite differences in the DFT code (60 atoms): 380 s on 16 vCPUs (Intel Xeon)."]}